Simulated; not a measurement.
{"material": "AlN with Be on 16.7% of the cation sites and Zr on 16.7% of the cation sites, stress-free", "series": ["AlN with 8 X on cation sites and 8 Zr on cation sites, in a cell of 48 formula units, stress-free: the element X changes", "AlN with 8 Be on cation sites and 8 X on cation sites, in a cell of 48 formula units, stress-free: the element X changes", "AlN with n Be on cation sites and n Zr on cation sites, in a cell of 48 formula units, stress-free: the number n changes"], "method": "Plane-wave PAW DFT in our DFT code, with static nuclei, in a neutral periodic cell of 48 formula units, Al32Be8Zr8N48. Structures were searched with the learned potential PET-MAD, which also proposed the steps, and relaxed on r²SCAN+rVV10's forces at the k-point (¼, ¼, ¼). Values in r²SCAN, PBEsol and LDA are each relaxed again in that functional, on its own lattice, and HSE06's are single points on the r²SCAN+rVV10 structures. Energies, gaps and charges are taken on four k-points that include Γ, after a search for lower electronic states, which also tries spin in the main method, and in the others if the gap is narrow. A gap is between the last filled and the first empty level there, a defect's included. The smooth cutoff is centred at 570 eV, or 510 eV in HSE06. The cell's size and c/a are free, and it keeps its hexagonal shape. The cations are in one fixed quasi-random arrangement. Coordinations are Hoppe's effective ones, with their weighted bond lengths. The dopants' and vacancies' sites aren't searched again in the reversed state, so it can differ in energy. Uniform reversal is a climbing elastic band on which the columns of atoms along c are held in step. The atoms are otherwise free. A barrier is its top over the starting state. That top wasn't tested for a second unstable direction, so a lower way may lie beside it. The polarisation is half the charge that a reversal moves along c, by Berry phases. Those phases, and the images' and the reversed state's energies, are at (¼, ¼, ¼). The steepest slope is the field along c at which the band's own path would run downhill throughout. Nothing is relaxed in a field, so it only estimates the intrinsic coercive field. Real films switch by nuclei and moving walls, at lower fields. The free path holds no atoms, and its barrier depends on the cell's size. It was searched with PET-MAD, on which its way between the saddles rests. The other methods have only the saddle that is highest in the main one.", "known_errors": ["The checks against measurements give mean differences, for r²SCAN+rVV10 unless another method is named. Our marks were set beforehand. A value's is in brackets, and changes between compositions or stresses have to be within 50% of their size, with 80% going the right way.", "The polarisation, against the remanent one of AlScN, AlBN, AlYN, AlGdN, GaScN and ZnMgO films: 7% off on 15 values (mark 10%); the changes are 37% off; 6 of 6 go the right way. This met our marks.", "The steepest slope of a uniform reversal's energy against its polarisation, in stress-free cells, against alloy films' coercive fields: 4.0 times as large on 9 values (mark 50%). This missed our marks. In clamped AlScN it's 6 times. Films switch by nuclei and moving walls.", "That slope's relative changes, against those of coercive fields: the changes are 39% off; 12 of 14 go the right way. This met our marks.", "Barriers have no measured values. Other dopants weren't checked, nor the effects of vacancies.", "VASP's r²SCAN+rVV10 differs by 1% on 6 barriers (of 228 meV per formula unit on average).", "In undoped crystals, on 24 barriers (of 409 meV per formula unit on average), the differences from the RPA are 3% for r²SCAN+rVV10, 4% for r²SCAN, 8% for PBEsol, 4% for LDA and 2% for HSE06.", "The free path is searched twice, the second time harder, and the lower sound one is kept. ", "Our DFT code warns that the Berry phases' mesh is coarse, but 2×2×4 k-points changed 7 polarisations by 0.2% at most.", "Another quasi-random arrangement of the dopants changed 12 uniform barriers by 4% on average, and 19 meV per formula unit at most."], "starting_state": {"r²SCAN+rVV10": {"a_A": 3.172, "c_A": 4.91, "c_over_a": 1.548, "mean_u": 0.3907, "least_and_most_buckling_of_a_column_A": [0.29, 0.71], "volume_per_cation_site_A3": 21.39, "by_element": {"Al": {"coordination": 4.0, "bond_A": 1.895, "bader_charge_e": 2.49}, "Be": {"coordination": 3.6, "bond_A": 1.809, "bader_charge_e": 1.73}, "Zr": {"coordination": 4.0, "bond_A": 2.061, "bader_charge_e": 2.29}, "N": {"coordination": 3.8, "bond_A": 1.903, "bader_charge_e": -2.33}}}, "gap_eV": {"r²SCAN+rVV10": 2.56, "HSE06": 3.36}}, "uniform_reversal": {"by the layered hexagonal structure": {"motion": "Each buckled layer flattens, and buckles the other way.", "barrier_meV_per_formula_unit": {"r²SCAN+rVV10": 169.6, "r²SCAN": 176.2, "PBEsol": 136.2, "LDA": 136.8, "HSE06": 163.7}, "polarisation_uC_per_cm2": {"r²SCAN+rVV10": 118.4, "r²SCAN": 118.6, "PBEsol": 116.5, "LDA": 117.8}, "steepest_slope_as_a_field_there_and_back_MV_per_cm": {"r²SCAN+rVV10": [19.2, 18.8], "r²SCAN": [19.8, 19.6], "PBEsol": [16.0, 15.4], "LDA": [16.4, 15.7]}, "reversed_state's_energy_meV_per_formula_unit": {"r²SCAN+rVV10": -3.7, "r²SCAN": -3.7, "PBEsol": -3.1, "LDA": -3.2}, "r²SCAN+rVV10": {"anions'_mean_travel_against_the_cations_A": 1.077, "effective_charge_of_an_anion_over_that_travel_e": -2.93, "images": {"charge_switched_uC_per_cm2": [0.0, 8.1, 19.8, 36.0, 57.8, 84.7, 114.5, 150.1, 180.4, 202.6, 218.3, 229.3, 236.8], "energy_meV_per_formula_unit": [0.0, 9.5, 37.5, 78.0, 121.7, 156.4, 169.4, 152.3, 112.8, 69.6, 31.7, 5.5, -3.7], "largest_force_left_eV_per_A": 0.08}}, "top": {"r²SCAN+rVV10": {"a_A": 3.309, "c_A": 4.35, "c_over_a": 1.314, "mean_u": 0.497, "least_and_most_buckling_of_a_column_A": [-0.01, 0.03], "volume_per_cation_site_A3": 20.63, "by_element": {"Al": {"coordination": 4.2, "bond_A": 1.935, "bader_charge_e": 2.52}, "Be": {"coordination": 3.1, "bond_A": 1.8, "bader_charge_e": 1.74}, "Zr": {"coordination": 4.6, "bond_A": 2.086, "bader_charge_e": 2.3}, "N": {"coordination": 4.0, "bond_A": 1.937, "bader_charge_e": -2.35}}}, "gap_eV": {"r²SCAN+rVV10": 0.83, "HSE06": 1.54}}}}, "lowest_free_path_found": {"search": "PET-MAD relaxed 10 paths, towards 1 reversed state. The one that was kept, by its r²SCAN+rVV10 top, began as the route by the layered hexagonal structure, taken by single columns. It has 18 high summits in PET-MAD, of which r²SCAN+rVV10 refined 1.", "barrier_meV_per_formula_unit": {"r²SCAN+rVV10": 40.5, "r²SCAN": 38.4, "PBEsol": 39.7, "LDA": 40.4, "HSE06": 37.4}, "r²SCAN+rVV10": {"barrier_eV_per_cell": 1.94, "barrier_over_the_lowest_uniform_one": 0.24, "columns_at_the_top": {"under a fifth of the way": 6, "on their way": 1, "over four fifths of the way": 17}}, "top": {"r²SCAN+rVV10": {"a_A": 3.179, "c_A": 4.935, "c_over_a": 1.552, "mean_u": 0.5516, "least_and_most_buckling_of_a_column_A": [-0.72, 0.65], "volume_per_cation_site_A3": 21.6, "by_element": {"Al": {"coordination": 3.9, "bond_A": 1.887, "bader_charge_e": 2.5}, "Be": {"coordination": 3.7, "bond_A": 1.805, "bader_charge_e": 1.73}, "Zr": {"coordination": 4.2, "bond_A": 2.079, "bader_charge_e": 2.31}, "N": {"coordination": 3.8, "bond_A": 1.898, "bader_charge_e": -2.34}}}, "gap_eV": {"r²SCAN+rVV10": 2.43, "HSE06": 3.22}}}, "changes": {"from": "AlN, stress-free", "the barrier to uniform reversal by the layered hexagonal structure, in meV per formula unit": {"r²SCAN+rVV10": -56.6, "r²SCAN": -58.6, "PBEsol": -58.3, "LDA": -57.3, "HSE06": -59.9, "methods_agree_on_the_sign": "yes"}, "the barrier on the lowest free path found, in meV per formula unit": {"r²SCAN+rVV10": -54.5, "r²SCAN": -53.0, "PBEsol": -52.8, "LDA": -55.6, "HSE06": -54.6, "methods_agree_on_the_sign": "yes"}, "the polarisation that reverses by the layered hexagonal structure, in μC/cm²": {"r²SCAN+rVV10": -16.6, "r²SCAN": -16.1, "PBEsol": -17.3, "LDA": -18.2, "methods_agree_on_the_sign": "yes"}}, "r²SCAN+rVV10_structure_at_the_top_by_the_layered_hexagonal_structure": {"cell_A": [[9.928, 0.0, 0.0], [0.0, 11.464, 0.0], [0.0, 0.0, 8.7]], "fractional_positions": {"Al": "0.9905 0.0046 0.9715; 0.1689 0.2418 0.9712; 0.0031 0.1674 0.2220; 0.9919 0.0054 0.4753; 0.1666 0.2417 0.4782; 0.0023 0.1675 0.7258; 0.1724 0.4042 0.7246; 0.9999 0.6706 0.2322; 0.1698 0.9359 0.2228; 0.0009 0.4967 0.4821; 0.9870 0.6707 0.7159; 0.1657 0.9422 0.7228; 0.3295 0.1622 0.2381; 0.4980 0.4038 0.2186; 0.5003 0.2421 0.4793; 0.3410 0.4923 0.9638; 0.5059 0.7629 0.9482; 0.4919 0.9312 0.2161; 0.5024 0.7619 0.4973; 0.4936 0.9306 0.7290; 0.8283 0.2372 0.9606; 0.6646 0.1536 0.2313; 0.6625 0.9936 0.4758; 0.8308 0.2421 0.4884; 0.6650 0.1584 0.7135; 0.8276 0.4120 0.7216; 0.6607 0.5019 0.9524; 0.8319 0.9219 0.2126; 0.6629 0.4999 0.4954; 0.8304 0.7572 0.4827; 0.6680 0.6684 0.7255; 0.8271 0.9191 0.7347", "Be": "0.1736 0.4031 0.2262; 0.3332 0.0101 0.9491; 0.3382 0.0124 0.4989; 0.3235 0.1620 0.7102; 0.5058 0.4073 0.7283; 0.3721 0.6475 0.7317; 0.6650 0.9920 0.9691; 0.8291 0.7618 0.9619", "Zr": "0.0045 0.5004 0.9691; 0.1641 0.7650 0.9573; 0.1700 0.7656 0.4854; 0.4968 0.2360 0.9611; 0.3378 0.6623 0.2123; 0.3388 0.4891 0.4873; 0.8306 0.4079 0.2318; 0.6719 0.6748 0.2155", "N": "0.9985 0.0043 0.2163; 0.1627 0.2563 0.2236; 0.9963 0.1683 0.4732; 0.1558 0.4073 0.4951; 0.9915 0.0053 0.7269; 0.1707 0.2404 0.7221; 0.9974 0.1708 0.9710; 0.1802 0.4087 0.9500; 0.0154 0.5016 0.2271; 0.1608 0.7613 0.2212; 0.9932 0.6614 0.4737; 0.1659 0.9404 0.4771; 0.9948 0.5015 0.7200; 0.1470 0.7644 0.7205; 0.9796 0.6786 0.9719; 0.1668 0.9379 0.9653; 0.3312 0.0032 0.2226; 0.5039 0.2407 0.2271; 0.3333 0.1673 0.4647; 0.5154 0.4062 0.4579; 0.3313 0.0142 0.7206; 0.5018 0.2537 0.7161; 0.3222 0.1557 0.9803; 0.5041 0.4195 0.9852; 0.3253 0.4808 0.2160; 0.5001 0.7674 0.2178; 0.3470 0.6694 0.4727; 0.4889 0.9207 0.4814; 0.3508 0.4974 0.7272; 0.4978 0.7465 0.7255; 0.3440 0.6617 0.9690; 0.4998 0.9251 0.9604; 0.6640 0.9939 0.2377; 0.8294 0.2341 0.2226; 0.6679 0.1633 0.4758; 0.8313 0.4145 0.4814; 0.6656 0.9971 0.7055; 0.8321 0.2479 0.7219; 0.6767 0.1442 0.9673; 0.8223 0.4079 0.9666; 0.6553 0.4966 0.2206; 0.8469 0.7585 0.2371; 0.6629 0.6666 0.4796; 0.8356 0.9185 0.4714; 0.6615 0.4967 0.7236; 0.8284 0.7529 0.7080; 0.6725 0.6709 0.9625; 0.8259 0.9125 0.9720"}}, "run_times": ["one route's r²SCAN+rVV10 relaxations and elastic bands in our DFT code, with starts and steps from PET-MAD (96 atoms): 661 s on 8 vCPUs (AMD EPYC 9755).", "a search for paths with PET-MAD, and its r²SCAN+rVV10 saddles in our DFT code, 2 runs (96 atoms): 2,994 to 7,627 s each on 16 vCPUs (Intel Xeon Platinum 8259CL, Intel Xeon Platinum 8488C).", "r²SCAN+rVV10 single points in our DFT code, with a search for lower electronic states and Bader charges (96 atoms): 807 s on 8 vCPUs (AMD EPYC 9755).", "the phases, bands and saddle relaxed again in r²SCAN, in our DFT code, with steps from PET-MAD (96 atoms): 468 s on 8 vCPUs (AMD EPYC 9755).", "r²SCAN single points in our DFT code, with a search for lower electronic states (96 atoms): 235 s on 8 vCPUs (AMD EPYC 9755).", "the phases, bands and saddle relaxed again in PBEsol, in our DFT code, with steps from PET-MAD (96 atoms): 409 s on 8 vCPUs (AMD EPYC 9755).", "PBEsol single points in our DFT code, with a search for lower electronic states (96 atoms): 236 s on 8 vCPUs (AMD EPYC 9755).", "the phases, bands and saddle relaxed again in LDA, in our DFT code, with steps from PET-MAD (96 atoms): 353 s on 8 vCPUs (AMD EPYC 9755).", "LDA single points in our DFT code, with a search for lower electronic states (96 atoms): 307 s on 8 vCPUs (AMD EPYC 9755).", "HSE06 single points in our DFT code, with a search for lower electronic states (96 atoms): 60 s on one H100.", "r²SCAN+rVV10 single points in our DFT code, with a search for lower electronic states and Berry phases (96 atoms): 482 s on 8 vCPUs (AMD EPYC 9755).", "r²SCAN single points in our DFT code, with a search for lower electronic states and Berry phases (96 atoms): 365 s on 8 vCPUs (AMD EPYC 9755).", "PBEsol single points in our DFT code, with a search for lower electronic states and Berry phases (96 atoms): 104 s on 8 vCPUs (AMD EPYC 9755).", "LDA single points in our DFT code, with a search for lower electronic states and Berry phases (96 atoms): 94 s on 8 vCPUs (AMD EPYC 9755)."]}